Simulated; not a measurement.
{"formula": "Sc3ZrSn2C2", "space_group": "P3m1", "property": "Mössbauer parameters", "of": {"nucleus": "119Sn"}, "method": {"name": "r²SCAN", "program": "dft", "known_error": "In our tests its isomer shifts missed 27 measured ones by 0.12 mm/s on average, and its splittings were typically a quarter off, and too large for tin(II)."}, "notes": ["The parameters are for atoms at rest. Velocities are for the γ ray of 23.87 keV. The splitting has the sign of eQVzz, for the excited level's tabulated quadrupole moment Q of −132 mb (Stone, IAEA, INDC(NDS)-0833, 2021). A site's number counts its element's sites in the structure's order.", "The isomer shift is against CaSnO₃ or SnO₂, from the density at the nucleus by a straight line that is fitted to the measured shifts of 27 sites. How well it ranks similar crystals hasn't been tested.", "Spin–orbit coupling is left out, which can move the gradients at and beside Sn. In our tests it moved some heavy elements' by next to nothing, and Bi's in Bi₂Se₃ by over half.", "The remaining notes are on the crystal's structure and ground state.", "r²SCAN puts grey tin, the reference for Sn, about 0.1 eV per atom too far below white tin, the metal (against the real difference in Mehl et al., arXiv:2010.07168). So a metal's formation energy can be about 0.1 eV too high for each Sn atom, as our fit to measured intermetallics also finds, with a wide scatter. That changes its energy above the hull only where elemental Sn is a competing phase."], "structure": {"cell": {"a": 3.378, "c": 14.716}, "sites": [["Sc", "1a", 0, 0, 0], ["Sc", "1a", 0, 0, 0.3344], ["Sc", "1b", "1/3", "2/3", 0.4987], ["Zr", "1b", "1/3", "2/3", 0.8328], ["Sn", "1a", 0, 0, 0.6675], ["Sn", "1b", "1/3", "2/3", 0.1666], ["C", "1c", "2/3", "1/3", 0.4174], ["C", "1c", "2/3", "1/3", 0.9148]], "relaxed_in": "r²SCAN", "starting_structure": "a calculated one from the Open Quantum Materials Database"}, "values": {"sites": {"Sn1": {"isomer_shift_mm_per_s": 2.16, "quadrupole_splitting_mm_per_s": 2.89, "Vzz_1e21_V_per_m2": -34.9, "asymmetry": 0, "Vzz_axis": "along c"}, "Sn2": {"isomer_shift_mm_per_s": 2.21, "quadrupole_splitting_mm_per_s": 3.06, "Vzz_1e21_V_per_m2": -36.9, "asymmetry": 0, "Vzz_axis": "along c"}}, "mean_isomer_shift_mm_per_s": 2.19}, "ground_state": {"method": "r²SCAN", "program": "dft", "energy_above_hull_meV_per_atom": 3, "magnetic_order": "none"}, "notes_on_the_results": {"notes": ["By Löwdin's projections, Sn1's valence shell holds 1.51 s and 2.93 p electrons, of which the p orbital along the axis of Vzz holds 1.29 electrons, and the two across it 0.82 each on average; Sn2's valence shell holds 1.54 s and 2.97 p electrons, of which the p orbital along the axis of Vzz holds 1.33 electrons, and the two across it 0.82 each on average. These counts move charge from anions to cations, so they compare only between sites with like neighbours, and to about 0.03 electron. In our tests such counts followed large changes of a gradient, but not always those of about 10%. In a few test crystals an s electron was worth about +3.6 mm/s of shift, and a p electron −0.4."]}, "run_times": {"this_property": ["r²SCAN single point with electric field gradients, 2 runs (8 atoms): 15 s (1,805 k-points) and 27 s (3,042 k-points) on 16 vCPUs (AMD EPYC).", "r²SCAN single point (8 atoms, 900 k-points): 31 s on 4 vCPUs (AMD EPYC).", "Together these used 13 vCPU-minutes."]}}